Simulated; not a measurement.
{"formula": "HgRh2Se4", "space_group": "Fd-3m", "property": "point defect", "of": {"defect": "Li on Hg's site"}, "method": {"name": "r²SCAN supercell at one k-point, searched from several starting structures in PBEsol, corrected for its size, and set against HSE06's band edges", "program": "VASP 6.6.1, with our DFT code for the band edges and the permittivity, and pydefect 0.10.1 for the correction", "known_error": "Twenty-four acceptors' levels were 0.26 eV from measured ones on average, and mostly too deep; formation energies were 0.5 eV off for Schottky and Frenkel pairs, nearly all in halides, and a like calculation of neutral oxygen vacancies was 0.8 eV off."}, "notes": ["Charges from +1 to −1 were calculated, in a supercell of 56 atoms whose images lie 10.7 Å apart. There, at one mean-value k-point, away from Γ, VASP relaxed eight defect structures with PBEsol, and then, with r²SCAN, the best at each charge that the defect held. A relaxation stops, often at its first step in the second functional, once it is predicted to gain under 4 meV more in the first or 8 meV in the second, and that gain is counted. One that runs out of steps may have up to 50 meV left. The size correction (after Kumagai and Oba) uses a static permittivity of 19.0, from our DFT code's perturbation theory with r²SCAN. That functional gives this crystal a direct gap of only 0.50 eV, so the permittivity is a rough one, from a coarse k-mesh that avoids the points of high symmetry.", "Only the nearest neighbours are listed, so longer bonds may be left out."], "caution": "Some of these results are doubtful; see the notes after them.", "values": {"host_band_gap_eV": 0.95, "stable_charges": [0, -1], "further_charges_may_be_stable": true, "transition_levels": [{"charges": "0/-1", "above_valence_band_eV": null, "below_conduction_band_eV": null}], "formation_energy_with_fermi_level_at_valence_band_top_eV": {"0": null, "-1": 0.73}, "formation_energy_with_fermi_level_in_mid_gap_eV": 0.26, "growth_for_these_energies": {"favours_the_defect": "most", "chemical_potentials_from_elements_at_0_K_eV": {"Li": -1.83, "Hg": 0.0}, "in_equilibrium_with": ["elemental Hg", "solid HgRh₄Se₈ (structure by analogy)", "solid LiRhSe₂ from OQMD"]}}, "structure": {"origin_choice": 2, "cell": {"a": 10.717}, "sites": [["Hg", "8a", 0.125, 0.125, 0.125], ["Rh", "16d", 0.5, 0.5, 0.5], ["Se", "32e", 0.268, 0.268, 0.268]], "relaxed_in": "r²SCAN", "starting_structure": "a calculated one, made by putting other elements into a structure from the Materials Project or the Crystallography Open Database and relaxing it with the learned potential PET-OMat"}, "ground_state": {"method": "r²SCAN", "program": "our DFT code", "energy_above_hull_meV_per_atom": 2, "magnetic_order": "none"}, "notes_on_the_results": {"notes": ["Aligned by the mean electrostatic potential, HSE06's valence-band top lies 0.28 eV below r²SCAN's, and its conduction-band bottom 0.26 eV above r²SCAN's, whose gap is 0.40 eV with the supercell's settings. These values leave out spin–orbit coupling, which narrows the ground state's gap by 0.09 eV. Unless it is said below, a deep level stays put while those edges move, so its depth changes by that edge's shift.", "The level (0/−1) isn't settled: at a charge of 0, no state was found that holds its hole, but with a calculated band mass of 4.9 free-electron masses that would be bound too tightly for a hydrogen-like model. It isn't known whether the defect can turn positive.", "At a charge of −1, it has 4 Se at 2.59 Å, where Hg had 4 Se at 2.65 Å.", "These energies put the crystal 2 meV per atom above its competing phases of other formulas, which is within the functional's error, so it is taken as level with them, which narrows the chemical potentials' range or fixes them.", "These further numbers aren't settled. With a calculated band mass of 4.9 free-electron masses, a hydrogen-like model would bind the hole at a charge of 0 by roughly 0.18 eV, though it doesn't hold for so tight an orbit.", "These numbers aren't settled, and are only for information. With the Fermi level at the valence-band top, the formation energy came out at 0.60 eV or less at a charge of 0. A bound isn't a run's energy, but that of the next charge with a weakly bound carrier added.", "With the Fermi level less than 0.22 eV below the conduction-band bottom its energy is below zero, so it would form until it had pushed the Fermi level back.", "The remaining notes are on the crystal's structure and ground state.", "In r²SCAN, a gap as narrow as this crystal's is often half the real one, or less."]}, "run_times": {"this_property": ["Our DFT code, r²SCAN single point (14 atoms, 3×3×3 k-mesh): 9 s on 4 vCPUs (Intel Xeon).", "Our DFT code, HSE06 single point with band energies (14 atoms, 4×4×4 k-mesh, bands at 2 k-points): 2.0 min on 16 vCPUs (Intel Xeon).", "Our DFT code, HSE06 single point (14 atoms, 4×4×4 k-mesh): 22 s on 16 vCPUs (AMD EPYC).", "Our DFT code, r²SCAN single point with band energies (14 atoms, 4×4×4 k-mesh, bands at 4 k-points): 17 s on 4 vCPUs (Intel Xeon).", "Our DFT code, r²SCAN DFPT permittivity and Born charges with their ground state (14 atoms, 3×3×3 k-mesh): 8.6 min on 4 vCPUs (Intel Xeon).", "Our DFT code, r²SCAN DFPT Γ-point phonons with their ground state (14 atoms, 3×3×3 k-mesh): 14 min on 16 vCPUs (Intel Xeon).", "pydefect, finite-size charge corrections, 7 runs: 2 to 3 s each on 4 vCPUs (Intel Xeon), summing to 16 s.", "Its runs, timed or not, include those on the perfect crystal, and any on an element, but not those behind its hull of competing phases."]}}